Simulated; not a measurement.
{"series": "Exchange of hydroxide, oxide or water for C₂H₂O₄, to give Si(IV) with n × oxalate, at a net charge of −1", "what_changes": "the number of ligands, n", "about": "These values are gathered from the members' own records, and the series may have further members that aren't given here. A pair of members is compared in the methods that have both. The methods disagree on it if two put it in opposite orders, each by more than any stated margin, and it's otherwise too close to tell if one is within that margin. Signs are counted likewise. A percentage is null where the mean size is within the margin. Agreement between methods doesn't show that they're right.", "quantities": [{"quantity": "log₁₀ K of exchange, with 12 outer waters", "methods_and_checks": ["Single points in def2-TZVPD and SMD water, with any CCSD(T) in a local approximation (DLPNO) and near its basis limit, on B3LYP-D4's structures and vibrations of the lowest forms that a learned potential proposed, at 25 °C. Any CCSD(T) has ωB97M-V's outer waters. All methods share their arrangements, which scatter by about 6 kJ/mol a solute, so small differences between members may be chance. We found too few measured constants of this sort to check it. As a rough guide, this is the check of our binding constants. Against 553 binding constants that were measured, or follow from measured constants, ωB97M-V's values with 12 outer waters were 2.5 powers of ten off on average (50% of their mean size), with a mean error of +1.8."], "members": [{"member": "n = 1", "note": "[SiO(OH)₃]⁻ + C₂H₂O₄ ⇌ [Si(C₂O₄)(OH)₃]⁻ + H₂O.", "ωB97M-V": 5.0, "PBE0-D3(BJ)": 2.6, "r²SCAN-D4": 1.9, "CCSD(T)": 5.2}, {"member": "n = 2", "note": "[Si(C₂O₄)(OH)₃]⁻ + C₂H₂O₄ ⇌ [Si(C₂O₄)₂(OH)(H₂O)]⁻ + H₂O.", "ωB97M-V": 3.5, "PBE0-D3(BJ)": 3.8, "r²SCAN-D4": 2.6, "CCSD(T)": 3.2}], "agreement": {"margin": 0.5, "all methods": {"on_each_member's_sign": {"agree": 2, "disagree": 0}, "on_each_pair's_order": {"agree": 0, "disagree": 1}}, "PBE0-D3(BJ) against ωB97M-V": {"on_each_member's_sign": {"agree": 2, "disagree": 0}, "on_each_pair's_order": {"agree": 0, "disagree": 1}, "mean_difference": -1.05, "mean_absolute_difference_as_percent_of_the_mean_size": 31.8, "mean_absolute_difference_in_changes_between_members_as_percent_of_their_mean_size": 180.0}, "r²SCAN-D4 against ωB97M-V": {"on_each_member's_sign": {"agree": 2, "disagree": 0}, "on_each_pair's_order": {"agree": 0, "disagree": 1}, "mean_difference": -2.0, "mean_absolute_difference_as_percent_of_the_mean_size": 47.1, "mean_absolute_difference_in_changes_between_members_as_percent_of_their_mean_size": 146.7}, "CCSD(T) against ωB97M-V": {"on_each_member's_sign": {"agree": 2, "disagree": 0}, "on_each_pair's_order": {"agree": 1, "disagree": 0}, "mean_difference": -0.05, "mean_absolute_difference_as_percent_of_the_mean_size": 5.9, "mean_absolute_difference_in_changes_between_members_as_percent_of_their_mean_size": 33.3}}}, {"quantity": "log₁₀ K of exchange, with no outer waters", "methods_and_checks": ["Single points in def2-TZVPD and SMD water, with any CCSD(T) in a local approximation (DLPNO) and near its basis limit, on B3LYP-D4's structures and vibrations of the lowest forms that a learned potential proposed, at 25 °C. Each species' form was chosen by ωB97M-V, allowing for outer waters, and so needn't be its lowest without them, or in another method. We found too few measured constants of this sort to check it. As a rough guide, this is the check of our binding constants. Against 553 binding constants that were measured, or follow from measured constants, ωB97M-V's values with no outer waters were 9.3 powers of ten off on average (185% of their mean size), with a mean error of +9.3."], "members": [{"member": "n = 1", "note": "[SiO(OH)₃]⁻ + C₂H₂O₄ ⇌ [Si(C₂O₄)(OH)₃]⁻ + H₂O.", "ωB97M-V": 12.3, "PBE0-D3(BJ)": 12.4, "r²SCAN-D4": 12.2, "LC-ωPBE-D3(BJ)": 12.9, "CCSD(T)": 12.5}, {"member": "n = 2", "note": "[Si(C₂O₄)(OH)₃]⁻ + C₂H₂O₄ ⇌ [Si(C₂O₄)₂(OH)(H₂O)]⁻ + H₂O.", "ωB97M-V": 3.7, "PBE0-D3(BJ)": 3.2, "r²SCAN-D4": 3.2, "LC-ωPBE-D3(BJ)": 4.2, "CCSD(T)": 3.3}], "agreement": {"margin": 0.5, "all methods": {"on_each_member's_sign": {"agree": 2, "disagree": 0}, "on_each_pair's_order": {"agree": 1, "disagree": 0}}, "PBE0-D3(BJ) against ωB97M-V": {"on_each_member's_sign": {"agree": 2, "disagree": 0}, "on_each_pair's_order": {"agree": 1, "disagree": 0}, "mean_difference": -0.2, "mean_absolute_difference_as_percent_of_the_mean_size": 3.7, "mean_absolute_difference_in_changes_between_members_as_percent_of_their_mean_size": 7.0}, "r²SCAN-D4 against ωB97M-V": {"on_each_member's_sign": {"agree": 2, "disagree": 0}, "on_each_pair's_order": {"agree": 1, "disagree": 0}, "mean_difference": -0.3, "mean_absolute_difference_as_percent_of_the_mean_size": 3.8, "mean_absolute_difference_in_changes_between_members_as_percent_of_their_mean_size": 4.7}, "LC-ωPBE-D3(BJ) against ωB97M-V": {"on_each_member's_sign": {"agree": 2, "disagree": 0}, "on_each_pair's_order": {"agree": 1, "disagree": 0}, "mean_difference": 0.55, "mean_absolute_difference_as_percent_of_the_mean_size": 6.9, "mean_absolute_difference_in_changes_between_members_as_percent_of_their_mean_size": 1.2}, "CCSD(T) against ωB97M-V": {"on_each_member's_sign": {"agree": 2, "disagree": 0}, "on_each_pair's_order": {"agree": 1, "disagree": 0}, "mean_difference": -0.1, "mean_absolute_difference_as_percent_of_the_mean_size": 3.7, "mean_absolute_difference_in_changes_between_members_as_percent_of_their_mean_size": 7.0}}}, {"quantity": "the product's shortest bond from the centre to that ligand, in Å", "methods_and_checks": ["B3LYP-D4 in C-PCM water, with no outer waters. Each species' form was chosen by ωB97M-V, allowing for outer waters, and so needn't be its lowest without them, or in another method."], "members": [{"member": "n = 1", "note": "In [Si(C₂O₄)(OH)₃]⁻.", "B3LYP-D4": 1.761}, {"member": "n = 2", "note": "In [Si(C₂O₄)₂(OH)(H₂O)]⁻.", "B3LYP-D4": 1.781}]}]}